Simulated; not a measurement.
{"formula": "C12H11ClN4O4", "space_group": "P-1", "property": "refractive index and optical absorption", "method": {"name": "r²SCAN+rVV10 by independent particles, moved to HSE06's gap, without excitons, local fields, phonons or spin–orbit coupling", "program": "dft", "known_error": "In our tests on three crystals of molecules or rare-gas atoms the refractive index was 6 to 9% too high, partly because their relaxed cells are denser than the measured ones."}, "notes": ["Local fields, which are strong in a molecule or a molecular ion, would lower the index most along its bonds, and can halve the birefringence, though they hardly changed a carbonate's.", "The onsets rest on HSE06's gap, which is too narrow in such crystals, and leave out excitons, which lower a real edge and so take back much of that error, or reverse it. In our two tests, that gap lay 0.3 and 0.4 eV above the measured edge of absorption.", "Coordinates of k are in the reciprocal axes of the conventional cell."], "caution": "The crystal's structure or ground state is in some doubt; see the notes after the results.", "structure": {"cell": {"a": 6.897, "b": 6.996, "c": 13.331, "alpha": 83.27, "beta": 79.15, "gamma": 86.91}, "sites": [["C", "2i", 0.0022, 0.0463, 0.2431], ["C", "2i", -0.0001, 0.1606, 0.5911], ["C", "2i", 0.0366, 0.3661, 0.8241], ["C", "2i", 0.0935, 0.2772, 0.9133], ["C", "2i", 0.0948, 0.7466, 0.4846], ["C", "2i", 0.1073, 0.9464, 0.3235], ["C", "2i", 0.1571, 0.5639, 0.1651], ["C", "2i", 0.2177, 0.6606, 0.9946], ["C", "2i", 0.2971, 0.7669, 0.4741], ["C", "2i", 0.2971, 0.1942, 0.9127], ["C", "2i", 0.3112, 0.9612, 0.3139], ["C", "2i", 0.4073, 0.8731, 0.3901], ["H", "2i", 0.0146, 0.6621, 0.5511], ["H", "2i", 0.0453, 0.1628, 0.0995], ["H", "2i", 0.1373, 0.3803, 0.7515], ["H", "2i", 0.1577, 0.1721, 0.5838], ["H", "2i", 0.2952, 0.0371, 0.9195], ["H", "2i", 0.2988, 0.7343, 0.8404], ["H", "2i", 0.3554, 0.2335, 0.9778], ["H", "2i", 0.3938, 0.0437, 0.2474], ["H", "2i", 0.3954, 0.2436, 0.8415], ["H", "2i", 0.4758, 0.5983, 0.9028], ["H", "2i", 0.4356, 0.1127, 0.6162], ["O", "2i", 0.1208, 0.095, 0.1556], ["O", "2i", 0.1771, 0.9218, 0.741], ["O", "2i", 0.3042, 0.5645, 0.6233], ["O", "2i", 0.4259, 0.2968, 0.4521], ["N", "2i", 0.0335, 0.7379, 0.9968], ["N", "2i", 0.2839, 0.5718, 0.0778], ["N", "2i", 0.3445, 0.6731, 0.9053], ["N", "2i", 0.3983, 0.6718, 0.5542], ["Cl", "2i", 0.2483, 0.46, 0.2719]], "relaxed_in": "r²SCAN+rVV10", "starting_structure": "a measured one from the Crystallography Open Database"}, "values": {"refractive_index_at_long_wavelengths": 1.8, "electronic_permittivity": 3.25, "refractive_index_at_589_nm": 1.87, "refractive_index_at_589_nm_by_polarisation": {"at 22° from b": 1.55, "at 34° from a": 1.95, "at 38° from c": 2.06}, "birefringence_at_long_wavelengths": 0.445, "birefringence_at_589_nm": 0.517, "abbe_number": 16, "onset_of_direct_absorption_at_1_per_μm_eV": 3.01, "onset_above_band_gap_eV": 0.22, "onset_of_direct_absorption_at_10_per_μm_eV": 3.99, "direct_absorption_at_589_nm_per_μm": 0, "efficiency_of_an_ideal_solar_cell_0.5_μm_thick_by_direct_absorption_percent": 4.0}, "ground_state": {"method": "r²SCAN+rVV10", "program": "dft", "energy_above_hull_meV_per_atom": 309, "magnetic_order": "none"}, "notes_on_the_results": {"notes": ["Every transition is moved up by 0.84 eV, which makes the least direct gap 2.82 eV, as in HSE06. The band gap in HSE06 is 2.79 eV, and without phonons nothing is absorbed between the two.", "The transition across r²SCAN+rVV10's least direct gap, at the zone-boundary point k = (0, 0, 0.5), is forbidden or nearly so: its Kane energy 2|p|²/m is under 0.01 eV. The first transition at that point whose mean Kane energy is 1 eV or more lies 2.66 eV higher.", "Some polarisation reaches 1 per μm at 2.83 eV, and at 3.96 eV all of them do, a spread of 1.12 eV. The first polarisation lies at 22° from c and the last at 38° from b, 47° apart. In between, the strongest absorption falls back to 0.01 per μm, at 3.64 eV.", "Up to 10 eV, the mean ε₂, smoothed by 0.1 eV, has 6 peaks, of which the lowest in energy and the most prominent are 2.6 at 4.4 eV, 4.1 at 5.8 eV, 3.9 at 6.3 eV and 1.2 at 8.3 eV.", "Sunlight (AM1.5G) offers 3.2 mA/cm² above the band gap of 2.79 eV, of which a film 500 nm thick on a mirror, with no reflection at its front, absorbs 1.7. With only the radiative loss of a perfect absorber with that gap, a film's efficiency would be 4.0%.", "The remaining notes are on the crystal's structure and ground state.", "Its volume ends 8% smaller than in the measured structure from which it began. The calculation leaves out thermal and zero-point expansion.", "In our tests on crystals of molecules, so narrow a gap in r²SCAN+rVV10 was typically 25 to 40% narrower than HSE06's, which may itself be too narrow."]}, "run_times": {"this_property": ["HSE06 single point with band energies (64 atoms, 18 k-points, bands at 6 k-points): 40 s on 32 vCPUs (Intel Xeon).", "r²SCAN+rVV10 single point with independent-particle optics (64 atoms, 32 k-points, 8-point k-mesh for the optics, 263 bands, k·p interpolation between the k-points): 1.8 min on 16 vCPUs (Intel Xeon).", "r²SCAN+rVV10 single point with independent-particle optics (64 atoms, 32 k-points, 1 k-point for the optics, 83 empty bands): 49 s on 16 vCPUs (Intel Xeon).", "Together these used 62 vCPU-minutes."]}}